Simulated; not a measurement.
{"formula": "Pd6In5Sn", "space_group": "Cmmm", "property": "orbital make-up of the electronic states", "method": {"name": "r²SCAN, with Löwdin's projections of the states", "program": "our DFT code", "known_error": "In our tests on 61 crystals, our DFT code and VASP agreed within 0.05 eV on a centre and 1 point on a share nine times in ten, but another choice of orbitals often changes a share by 10 to 60% of itself, and typically moves a centre by 0.1 eV, or by 0.3 for an early metal's d and 0.7 for a metal's p."}, "notes": ["Our DFT code projects the states on free atoms' orbitals, made orthogonal by Löwdin's method, and our own script averages over energy, so counts and shares are approximate.", "A shell's centre is the mean energy of the middle 80% of its filled states, over all its element's atoms, and its marks are the means around their 10% and 90% points. Its count includes its share of the bonds, so a formally empty shell has one too.", "Energies are from the Fermi level, and states are counted down to −12 eV, or −17 for In 5s, In 5p, Sn 5s and Sn 5p. A shell may have gaps between its marks, so its centre is a mean and needn't be a level. Weight in a distant band can pull a mark far out, and the centre too.", "Densities of states are of both spins, and are converged to about 5%, except beside narrow peaks and in dips. Those at the Fermi level are averaged over about 0.1 eV, so beside a steep edge they take in its tail.", "The rest of the states lies in shells that aren't named, such as most elements' outer s, or in no orbital, as between the atoms. Most metals' empty p shells aren't projected on, so their neighbours' counts and shares take in part of that weight.", "These states are calculated without spin–orbit coupling, which would split In 5p and Sn 5p."], "structure": {"cell": {"a": 4.629, "b": 13.879, "c": 6.578}, "sites": [["Pd", "4k", 0, 0, 0.2511], ["Pd", "8n", 0, 0.3345, 0.2499], ["In", "2b", 0.5, 0, 0], ["In", "4i", 0, 0.1672, 0], ["In", "4j", 0, 0.1684, 0.5], ["Sn", "2c", 0.5, 0, 0.5]], "relaxed_in": "r²SCAN", "starting_structure": "a calculated one from the Alexandria database"}, "values": {"filled_shells": {"Pd 4d": {"electrons_per_atom": 9.4, "centre_eV": -3.35, "lower_mark_eV": -4.9, "upper_mark_eV": -1.9}, "In 5s": {"electrons_per_atom": 1.0, "centre_eV": -6.64, "lower_mark_eV": -9.0, "upper_mark_eV": -1.7}, "In 5p": {"electrons_per_atom": 2.1, "centre_eV": -3.95, "lower_mark_eV": -7.9, "upper_mark_eV": -0.7}, "Sn 5s": {"electrons_per_atom": 1.3, "centre_eV": -7.97, "lower_mark_eV": -10.2, "upper_mark_eV": -1.3}, "Sn 5p": {"electrons_per_atom": 2.6, "centre_eV": -4.05, "lower_mark_eV": -7.3, "upper_mark_eV": -0.7}}, "states_at_the_fermi_level_per_eV_per_atom": 0.32, "mean_states_per_eV_per_atom_in_ranges_from_the_fermi_level": {"−1.5 to 0 eV": 0.46, "−0.3 to 0 eV": 0.36, "0 to 0.3 eV": 0.28, "0 to 1.5 eV": 0.26}, "shares_at_the_fermi_level_percent": {"In 5p": 35, "Pd 4d": 31, "In 5s": 14, "Sn 5p": 9, "Sn 5s": 3, "the rest": 7}, "states_at_the_fermi_level_per_eV_per_atom_of_its_element": {"Pd 4d": 0.2, "In 5s": 0.11, "In 5p": 0.27, "Sn 5s": 0.13, "Sn 5p": 0.34}}, "ground_state": {"method": "r²SCAN", "program": "our DFT code", "energy_above_hull_meV_per_atom": 35, "magnetic_order": "none"}, "notes_on_the_results": {"notes": ["Within 1.5 eV of the Fermi level the density of states, per eV and atom and averaged over about 0.1 eV, is highest (0.70) at −1.25 eV. It stays above half of that from −1.48 to −0.08 eV. Within 1.5 eV of the Fermi level it is lowest (0.23) at +0.60 eV."]}, "run_times": {"this_property": ["Our DFT code, r²SCAN single point with density of states (12 atoms, 384 k-points, 2,250-point k-mesh for the density of states): 1.7 min on 16 vCPUs (Intel Xeon)."]}}